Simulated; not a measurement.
{"material": "amorphous SiO₂/largely crystalline HfO₂ with an oxide layer of 75% Nd and 25% Dy", "family": "dipole layers between amorphous silica and largely crystalline hafnia", "design": {"dopant": "Dy", "codopant": "Nd", "share": 75}, "added_cations_1e14_per_cm2": {"Dy": 1.81, "Nd": 5.44}, "method": "Learned potentials made this structure. NEP89 quenched the two films, and PET-MAD relaxed them, and then, with every mass set to 25 u, melted the middle of the stack at 5000 K, held it at 3200 K for 4.5 ps, cooled it to 1400 K in 9 ps and then to 100 K, and relaxed it. r²SCAN in our DFT code at 500 eV (PAW, Γ point, dipole correction) then relaxed it for up to 12 steps, towards 0.12 eV/Å. Atoms tagged 0 stayed where the potentials put them, and those tagged 2 moved as one body. The undoped stacks' and crystalline oxides' values were calculated beforehand in our DFT code, with the same PAW files. A threshold shift is the vacuum step of a blank, which is the same stack with a layer of HfO₂, less this stack's. The learned potential is poor for open 4f shells, so it melted Y in place of Dy, and only the DFT relaxation tells the two apart. There Dy is trivalent, with its 4f electrons held in the core, so their levels are left out of the gap. The learned potential is poor for open 4f shells, so it melted La in place of Nd, and only the DFT relaxation tells the two apart. There Nd is trivalent, with its 4f electrons held in the core, so their levels are left out of the gap.", "check_against_measurements": "This method missed its check: for six elements, differences between mean shifts were 0.32 V off, where 0.25 was allowed and predicting no change gives 0.44. That supports a large change's direction, and not its size. The other quantities are unchecked. Measured with Dy alone, in other stacks: about −0.25 V from a 1 nm cap, of which an unknown share reached the interface (Van Elshocht et al., Journal of Vacuum Science and Technology B 27, 209, 2009). No measured shift was compared for Nd.", "limits": "There is no silicon channel, gate metal or fixed charge, and the layer was put at the interface by hand. The potentials have no explicit long-range electrostatics. PET-MAD's energies favour large dipoles more than r²SCAN's do, so it probably exaggerates differences between layers. The slab's free faces can set its gap. The melt's height is fixed by an assumed volume for each oxide, which the added thickness mostly repeats.", "note": "This is one small glass. Its step scatters from glass to glass by 0.6 to 1.2 V, depending on the layer, so only the mean of many is a prediction. A state's shares are as our DFT code divides it among the atoms, and another division would give other shares.", "caution": "Some of these results are doubtful; see the notes after them.", "zero_of_the_shifts": "The blank only adds HfO₂ to HfO₂, which should shift nothing, yet its vacuum step lies 0.26 ± 0.05 V from that of the stack with no layer, for an unknown cause. So the zero of these shifts is unsure by about that much, and those from the blank were mostly more negative than the measured ones.", "threshold_shift_of_all_cells_V": {"mean": -0.584, "standard_error": 0.072, "cells": 128, "mean_from_the_stack_with_no_layer": -0.319}, "r2SCAN": {"vacuum_step_hafnia_less_silica_eV": -1.41, "slab_gap_eV": 3.89, "highest_filled_state_shares": {"O": 0.93, "Si": 0.0, "Hf": 0.01, "Nd": 0.04, "Dy": 0.01}, "lowest_empty_state_shares": {"O": 0.39, "Si": 0.0, "Hf": 0.61, "Nd": 0.0, "Dy": 0.0}, "threshold_shift_V": -0.518, "largest_force_left_eV_per_angstrom": 0.075, "dopants": {"Dy": {"effective_coordination_number": 5.81, "oxygen_bond_angstrom": 2.294, "share_of_its_oxygens_on_Si": 0.1, "share_of_its_oxygens_on_Hf": 0.7}, "Nd": {"effective_coordination_number": 4.9, "oxygen_bond_angstrom": 2.367, "share_of_its_oxygens_on_Si": 0.33, "share_of_its_oxygens_on_Hf": 0.48}}, "Si_O_Si_bridges": 45, "oxygens_on_one_Si": 6, "O_O_bonds": 0}, "structure_from_the_learned_potentials": {"cell_angstrom": [10.5, 10.5, 29.0], "elements": "O O O O Si O O Si Si Si O O Si O O O O Si Si O O O O O Si Si O Si O O O O O Si Si Si O Si Si Si Si O O O O O O Si O O O O O O O O O O Si Si Si O O Si O O Si O O O Si O O O O O Hf O O Hf O O O O Hf O O O O O O O Hf O Hf O Hf O O Hf O O Hf Hf Hf Hf O Hf Hf O O Hf O O Hf O O O O O O Hf Hf O Hf O O O O O Hf Hf Hf O O Hf O Hf O O Hf O O O O O O Nd Dy O Nd O Nd Nd O Nd Nd O O O O Dy O O", "tags": "10110100000110001001000101100101011111111000110110010101111011101001000121111222212212211111221112221112111221121212212121112112121222221221122211111111111111111111", "positions_angstrom": [[2.287, 6.365, 10.219], [8.428, 9.501, 7.204], [1.22, 2.534, 9.427], [0.805, 6.389, 12.589], [6.46, 1.243, 5.728], [7.433, 6.626, 11.525], [7.334, 5.438, 5.445], [0.918, 10.482, 6.242], [5.293, 10.36, 7.973], [8.407, 6.592, 5.903], [3.147, 2.494, 5.811], [9.161, 4.888, 12.527], [7.495, 8.212, 11.136], [2.041, 4.934, 5.781], [6.105, 4.55, 7.695], [6.341, 0.931, 7.32], [5.136, 10.352, 9.573], [0.314, 2.493, 8.055], [7.405, 8.448, 7.9], [1.741, 10.005, 9.893], [0.814, 1.424, 6.965], [8.409, 8.034, 5.073], [5.873, 8.886, 7.511], [4.659, 5.252, 9.863], [0.693, 5.272, 6.649], [4.785, 9.223, 10.661], [5.554, 2.252, 12.114], [3.574, 0.929, 5.856], [9.287, 2.164, 8.448], [5.349, 2.794, 9.515], [3.861, 0.274, 7.332], [3.633, 9.76, 11.679], [2.281, 0.068, 5.344], [0.482, 9.456, 9.021], [0.935, 7.862, 13.329], [0.076, 5.163, 11.801], [6.681, 4.926, 13.515], [0.9, 6.508, 9.429], [9.0, 1.292, 9.809], [7.559, 5.125, 12.169], [2.083, 10.188, 11.464], [7.872, 6.982, 7.396], [10.147, 10.115, 5.294], [5.003, 0.852, 5.058], [8.59, 9.046, 11.913], [0.198, 7.957, 9.516], [0.218, 3.897, 7.314], [6.38, 2.585, 10.787], [1.854, 1.286, 11.771], [9.927, 5.966, 5.878], [1.153, 6.205, 7.877], [6.021, 8.843, 11.637], [7.592, 0.254, 5.068], [1.171, 9.198, 12.382], [3.555, 4.084, 7.822], [7.468, 1.424, 10.289], [4.32, 7.846, 9.976], [7.191, 4.002, 11.029], [0.891, 2.387, 11.029], [6.264, 4.364, 6.063], [3.853, 6.418, 10.638], [9.693, 10.363, 9.428], [10.38, 5.514, 10.224], [4.898, 4.13, 8.735], [9.856, 1.852, 11.102], [6.743, 2.852, 5.613], [3.355, 4.049, 6.196], [1.015, 3.798, 11.842], [0.94, 9.397, 7.446], [4.732, 4.597, 5.508], [8.635, 9.6, 5.595], [7.505, 8.422, 9.516], [4.589, 9.548, 22.126], [5.981, 4.283, 20.194], [10.125, 8.067, 14.231], [6.427, 5.206, 17.863], [9.911, 4.276, 18.522], [7.358, 0.801, 23.886], [2.06, 9.546, 21.92], [0.818, 2.548, 23.509], [7.358, 7.804, 23.898], [9.816, 4.235, 16.432], [7.358, 4.297, 23.892], [4.915, 4.302, 23.935], [4.35, 0.875, 18.652], [4.914, 7.796, 23.937], [4.593, 2.55, 22.121], [8.466, 7.933, 20.246], [8.399, 0.786, 20.209], [8.51, 4.261, 20.206], [3.709, 6.03, 18.417], [8.41, 9.578, 18.025], [6.063, 2.549, 23.515], [9.836, 9.547, 22.129], [4.781, 4.289, 18.655], [3.269, 4.312, 20.303], [7.165, 2.457, 19.823], [4.916, 0.8, 23.937], [7.309, 6.057, 21.937], [6.062, 9.548, 23.518], [2.176, 7.706, 14.366], [0.748, 7.611, 19.827], [9.541, 0.859, 17.57], [0.813, 6.049, 23.511], [1.887, 2.773, 19.881], [1.806, 9.382, 19.891], [5.757, 2.442, 18.182], [3.475, 7.798, 22.406], [6.057, 6.049, 23.518], [6.71, 9.253, 14.516], [8.489, 2.642, 18.208], [8.722, 7.8, 22.42], [5.616, 9.825, 18.105], [7.308, 9.55, 21.933], [7.322, 5.996, 19.679], [4.592, 6.05, 22.118], [10.17, 4.302, 23.94], [8.96, 6.164, 18.402], [2.111, 7.802, 23.884], [5.846, 0.797, 20.126], [9.838, 6.052, 22.125], [2.052, 5.992, 19.736], [7.126, 9.612, 19.702], [0.55, 2.369, 18.379], [3.478, 4.3, 22.403], [2.885, 0.835, 20.186], [3.256, 7.803, 20.238], [2.065, 2.551, 21.92], [0.561, 0.629, 16.223], [2.111, 4.295, 23.877], [4.447, 7.965, 18.296], [3.48, 0.799, 22.404], [8.726, 4.3, 22.418], [10.171, 0.8, 23.938], [9.84, 2.552, 22.126], [0.816, 9.546, 23.51], [0.697, 4.359, 20.197], [8.728, 0.8, 22.415], [2.111, 0.796, 23.874], [3.836, 9.984, 14.524], [9.817, 8.086, 18.452], [2.062, 6.055, 21.924], [10.169, 7.797, 23.942], [7.313, 2.554, 21.931], [5.59, 2.801, 15.15], [2.474, 4.03, 15.197], [1.176, 5.32, 18.006], [1.005, 5.828, 15.758], [2.314, 9.413, 16.075], [6.103, 7.666, 19.451], [4.53, 3.812, 13.474], [0.598, 7.946, 16.945], [8.762, 9.863, 14.01], [4.701, 8.043, 13.928], [3.55, 0.886, 16.73], [7.507, 3.596, 16.108], [5.645, 0.48, 15.607], [0.244, 10.039, 18.889], [3.037, 9.484, 18.329], [4.134, 7.952, 16.366], [4.095, 6.271, 12.219], [1.969, 2.402, 16.503], [3.234, 2.81, 18.357], [8.23, 1.151, 15.991]]}, "structure_after_r2SCAN": {"cell_angstrom": [10.5, 10.5, 29.0], "elements": "O O O O Si O O Si Si Si O O Si O O O O Si Si O O O O O Si Si O Si O O O O O Si Si Si O Si Si Si Si O O O O O O Si O O O O O O O O O O Si Si Si O O Si O O Si O O O Si O O O O O Hf O O Hf O O O O Hf O O O O O O O Hf O Hf O Hf O O Hf O O Hf Hf Hf Hf O Hf Hf O O Hf O O Hf O O O O O O Hf Hf O Hf O O O O O Hf Hf Hf O O Hf O Hf O O Hf O O O O O O Nd Dy O Nd O Nd Nd O Nd Nd O O O O Dy O O", "tags": "10110100000110001001000101100101011111111000110110010101111011101001000121111222212212211111221112221112111221121212212121112112121222221221122211111111111111111111", "positions_angstrom": [[2.335, 6.458, 10.212], [8.428, 9.501, 7.204], [1.244, 2.522, 9.406], [0.925, 6.318, 12.54], [6.46, 1.243, 5.728], [7.546, 6.67, 11.482], [7.334, 5.438, 5.445], [0.918, 10.482, 6.242], [5.293, 10.36, 7.973], [8.407, 6.592, 5.903], [3.147, 2.494, 5.811], [9.233, 4.855, 12.458], [7.574, 8.264, 11.118], [2.041, 4.934, 5.781], [6.105, 4.55, 7.695], [6.341, 0.931, 7.32], [5.174, 10.368, 9.569], [0.314, 2.493, 8.055], [7.405, 8.448, 7.9], [1.762, 10.024, 9.815], [0.814, 1.424, 6.965], [8.409, 8.034, 5.073], [5.873, 8.886, 7.511], [4.648, 5.214, 9.882], [0.693, 5.272, 6.649], [4.843, 9.207, 10.623], [5.526, 2.268, 12.068], [3.574, 0.929, 5.856], [9.287, 2.164, 8.448], [5.37, 2.79, 9.485], [3.861, 0.274, 7.332], [3.64, 9.688, 11.588], [2.281, 0.068, 5.344], [0.471, 9.459, 9.01], [1.053, 7.844, 13.184], [0.158, 5.118, 11.754], [6.828, 5.057, 13.516], [0.938, 6.529, 9.422], [9.005, 1.293, 9.807], [7.649, 5.174, 12.126], [2.115, 10.171, 11.378], [7.872, 6.982, 7.396], [10.147, 10.115, 5.294], [5.003, 0.852, 5.058], [8.668, 9.12, 11.86], [0.199, 7.959, 9.521], [0.218, 3.897, 7.314], [6.383, 2.603, 10.769], [1.879, 1.25, 11.74], [9.927, 5.966, 5.878], [1.153, 6.205, 7.877], [6.081, 8.86, 11.614], [7.592, 0.254, 5.068], [1.151, 9.195, 12.257], [3.555, 4.084, 7.822], [7.48, 1.452, 10.296], [4.448, 7.817, 9.923], [7.168, 4.041, 11.042], [0.925, 2.354, 11.001], [6.264, 4.364, 6.063], [3.907, 6.437, 10.615], [9.689, 10.362, 9.42], [10.454, 5.485, 10.189], [4.898, 4.13, 8.735], [9.882, 1.856, 11.085], [6.743, 2.852, 5.613], [3.355, 4.049, 6.196], [1.077, 3.756, 11.817], [0.94, 9.397, 7.446], [4.732, 4.597, 5.508], [8.635, 9.6, 5.595], [7.538, 8.452, 9.504], [4.896, 9.64, 21.69], [6.274, 4.398, 19.764], [10.284, 7.942, 14.157], [6.754, 5.248, 17.421], [10.198, 4.356, 18.101], [7.665, 0.893, 23.45], [2.367, 9.638, 21.484], [1.125, 2.64, 23.072], [7.665, 7.896, 23.462], [10.093, 4.346, 16.02], [7.665, 4.389, 23.456], [5.222, 4.394, 23.498], [4.643, 0.968, 18.24], [5.222, 7.888, 23.501], [4.901, 2.642, 21.685], [8.769, 8.031, 19.826], [8.711, 0.885, 19.738], [8.807, 4.342, 19.779], [4.026, 6.105, 18.033], [8.72, 9.646, 17.594], [6.37, 2.64, 23.079], [10.144, 9.639, 21.693], [5.071, 4.366, 18.226], [3.572, 4.385, 19.875], [7.452, 2.552, 19.397], [5.223, 0.892, 23.501], [7.616, 6.149, 21.501], [6.369, 9.64, 23.082], [2.375, 7.764, 14.109], [1.057, 7.694, 19.448], [9.81, 0.953, 17.2], [1.12, 6.14, 23.075], [2.174, 2.87, 19.454], [2.107, 9.466, 19.471], [6.043, 2.52, 17.805], [3.782, 7.89, 21.97], [6.365, 6.141, 23.082], [6.914, 9.197, 14.402], [8.759, 2.748, 17.776], [9.029, 7.892, 21.983], [5.908, 9.922, 17.649], [7.615, 9.642, 21.497], [7.624, 6.073, 19.242], [4.899, 6.142, 21.682], [10.477, 4.394, 23.503], [9.278, 6.252, 18.001], [2.418, 7.893, 23.448], [6.147, 0.86, 19.711], [10.145, 6.144, 21.689], [2.35, 6.071, 19.317], [7.428, 9.698, 19.254], [0.823, 2.441, 17.968], [3.785, 4.391, 21.967], [3.191, 0.928, 19.764], [3.569, 7.891, 19.814], [2.372, 2.643, 21.484], [0.81, 0.678, 15.847], [2.418, 4.387, 23.441], [4.741, 8.049, 17.92], [3.787, 0.89, 21.967], [9.033, 4.392, 21.982], [10.478, 0.892, 23.501], [10.148, 2.644, 21.689], [1.124, 9.638, 23.074], [0.986, 4.442, 19.794], [9.035, 0.892, 21.979], [2.418, 0.888, 23.438], [4.088, 10.005, 14.224], [10.127, 8.168, 18.078], [2.369, 6.147, 21.488], [10.476, 7.888, 23.506], [7.62, 2.646, 21.495], [5.784, 2.876, 14.958], [2.782, 4.146, 14.837], [1.511, 5.328, 17.607], [1.254, 5.908, 15.432], [2.566, 9.496, 15.741], [6.428, 7.754, 19.013], [4.684, 3.975, 13.36], [0.973, 7.985, 16.656], [8.96, 9.779, 13.985], [4.952, 8.034, 13.788], [3.791, 0.972, 16.347], [7.737, 3.678, 15.744], [5.842, 0.574, 15.223], [0.541, 10.133, 18.505], [3.346, 9.571, 17.925], [4.36, 7.923, 16.024], [4.208, 6.287, 12.186], [2.23, 2.48, 16.103], [3.512, 2.906, 17.926], [8.478, 1.202, 15.601]]}, "notes_on_the_results": {"known_limit": "Where our DFT code holds a lanthanide's 4f shell in the core, it uses pslibrary's PAW files with an added f projector. That projector was set by agreement with VASP, so a repeat in VASP isn't wholly independent. "}, "run_times": ["melt and quench of 2 cells with the learned potential PET-MAD, 64 runs (164 atoms): 2,217 to 6,336 s each on 4 vCPUs (AMD EPYC, Intel Xeon).", "r²SCAN relaxation in our DFT code, 128 runs (164 atoms): 153 to 1,060 s each on 16 vCPUs (AMD EPYC, Intel Xeon).", "HSE06 single point in our DFT code, 4 runs (164 atoms): 430 to 1,171 s each on 16 vCPUs (AMD EPYC, Intel Xeon)."]}